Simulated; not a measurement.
{"formula": "Rb2PtNp3O12", "space_group": "R-3m", "property": "magnetic ground state among collinear orders", "method": {"name": "r²SCAN", "program": "dft", "known_error": "On compounds of Ce, Yb and the actinides in our tests, it told rightly whether a magnet has a net moment or is an antiferromagnet in 29 of 41, and gave moments to 30 of 43 that have no magnetic order."}, "notes": ["The moments are spins alone, and a site's is that within a sphere whose radius is about 0.4 of its atom's shortest bond.", "A label such as O1 counts that element's sites, in the structure's order.", "The values with spin–orbit coupling rest on a further run, with no atom moved and the spins started along c. All the others leave it out. A small change in an actinide's spin doesn't show that the coupling matters little.", "A partly filled 5f shell has several states in r²SCAN, and a calculation can end in one that is up to 0.1 eV per atom above the lowest, with another gap and another ranking of the magnetic orders.", "The moments on neptunium are the spins alone, without the orbital moment, which opposes the spin and is usually as large or larger. The real moments on neptunium, and their order, may be quite different, or they may vanish.", "r²SCAN puts the filled 5f levels of neptunium too high and the empty ones too low, so the real gap may be much wider than r²SCAN's, as it was by 1.5 to 2 eV in our tests of three dioxides.", "With spin–orbit coupling a gap in r²SCAN is usually too narrow, so it needn't be nearer the real one than the gap without."], "caution": "Some of these results are doubtful; see the notes after them.", "structure": {"cell": {"a": 7.794, "c": 17.801}, "sites": [["Rb", "6c", 0, 0, 0.3677], ["Pt", "3a", 0, 0, 0], ["Np", "9d", 0.5, 0, 0.5], ["O", "18h", 0.1233, 0.8767, 0.9399], ["O", "18h", 0.1274, 0.8726, 0.1943]], "relaxed_in": "r²SCAN", "starting_structure": "a calculated one from the Alexandria database"}, "values": {"magnetic_order": "ferrimagnetic", "kind_of_order_is_decided_in_this_method": false, "net_moment_μB_per_formula_unit": 1.0, "magnetisation_T": 0.037, "site_moments_μB": {"Np": [0.99, -1.0], "O1": [0.04, -0.04], "O2": [0.0, -0.06]}, "with_spin_orbit": {"sizes_of_spin_moments_μB": {"Np": 0.92}, "net_spin_moment_μB_per_formula_unit": 0.95}, "without_it_on_the_same_k_points": {"sizes_of_spin_moments_μB": {"Np": 0.99}, "net_spin_moment_μB_per_formula_unit": 1.0}, "list_of_orders": [{"order": "the ground state's order (spins opposed in 2/3 of the Np–Np pairs at 3.90 Å, 2/3 at 6.35 Å and 2/3 at 6.75 Å)", "energy_meV_per_magnetic_atom": -6.7}, {"order": "spins opposed in 2/3 of the Np–Np pairs at 3.90 Å, 2/3 at 6.35 Å and 1/3 at 6.75 Å", "energy_meV_per_magnetic_atom": -6.5}, {"order": "spins opposed in 2/3 of the Np–Np pairs at 3.90 Å, 1/3 at 6.35 Å and 2/3 at 6.75 Å", "energy_meV_per_magnetic_atom": -6.4}, {"order": "spins opposed in 2/3 of the Np–Np pairs at 3.90 Å, 1/3 at 6.35 Å and 1/3 at 6.75 Å", "energy_meV_per_magnetic_atom": -6.4}, {"order": "parallel spins", "energy_meV_per_magnetic_atom": 0}]}, "ground_state": {"method": "r²SCAN", "program": "dft", "energy_above_hull_meV_per_atom": 34}, "notes_on_the_results": {"notes": ["By their coarse meshes of k-points, the list's energies can be several meV off.", "The magnetic order is undecided, since the lowest states are too close to rank with confidence. One of them has opposed spins and no net moment, and the values are for another. Spins are opposed in 2/3 of the Np–Np pairs at 3.90 Å.", "This is the lowest state found from seven collinear starts. The list's distances and energies, per Np, are from rougher runs with fewer k-points, on the structure relaxed from parallel spins. With the full k-points, and relaxed only where that promised a gain, this state lies 6.7 meV per Np below parallel spins. Relaxing this order promised next to no gain, so its structure is the one to which the parallel start relaxed. The gap depends on the order: in r²SCAN and on the same k-points, another state, with opposed spins and no net moment, has a gap that is 0.07 eV wider. The list leaves out further states, from +0.3 up."]}}